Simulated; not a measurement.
{"formula": "CaC2", "space_group": "C2/m", "property": "band gap under pressure", "method": {"name": "r²SCAN, from cells of slightly less and more volume with the shape and atoms relaxed, at 0 K", "program": "dft", "known_error": "In our tests of r²SCAN on nine mostly stiff crystals without moments, the gap's dE/d ln V was on average 1.0 eV from the measured one and its dE/dP 7 meV per GPa, though a soft crystal's error per GPa can be many times that."}, "notes": ["The remaining notes are on the crystal's structure and ground state.", "The gap in r²SCAN is typically 20 to 30% too narrow, by our tests."], "structure": {"cell": {"a": 7.172, "b": 3.824, "c": 7.393, "beta": 107.03}, "sites": [["Ca", "4i", 0.2033, 0, 0.2465], ["C", "4i", 0.0792, 0, 0.5641], ["C", "4i", 0.4516, 0, 0.058]], "relaxed_in": "r²SCAN", "starting_structure": "a calculated one from the Materials Project"}, "values": {"gap_slope_with_pressure_meV_per_GPa": -48.8, "gap_slope_with_log_volume_eV": 2.88, "least_direct_gap_slope_with_log_volume_eV": 2.09, "hydrostatic_bulk_modulus_GPa": 59.0}, "measured": ["Measured on CaC2 (CaC2-I, tetragonal, I4/mmm): bulk modulus 62 GPa (powder, in situ high-pressure XRD)."], "ground_state": {"method": "r²SCAN", "program": "dft", "energy_above_hull_meV_per_atom": 90, "band_gap_eV": 2.61, "magnetic_order": "none"}, "notes_on_the_results": {"notes": ["With 2% less and more volume (steps of 0.02 in ln V), and the shape and atoms relaxed, the pressure changes by +1.23 and −1.13 GPa, which is a bulk modulus of 59.0 GPa. Each 1% of volume changes a by 0.28%, b by 0.40% and c by 0.32%, and the angles too.", "The r²SCAN gap changes by −59 meV when squeezed and by +57 meV when stretched, so dE/d ln V is 2.88 eV and dE/dP is −48.8 meV per GPa.", "The least direct gap changes by −42 meV when squeezed and by +41 meV when stretched, so its dE/d ln V is 2.09 eV and its dE/dP is −35.4 meV per GPa."]}, "run_times": {"this_property": ["r²SCAN relaxation in a fixed cell, 7 runs (6 atoms, 400 k-points): from 5 s (3 steps) to 10 s (5 steps) on 16 vCPUs (AMD EPYC), summing to 56 s.", "r²SCAN single point with band energies, 3 runs (6 atoms, 100 k-points): from 8 s to 9 s (both of those: bands at 82 k-points) on 4 vCPUs (AMD EPYC), summing to 25 s.", "Together these used 17 vCPU-minutes."]}}